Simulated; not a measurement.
{"formula": "Ba6AuZn5", "space_group": "Cmmm", "property": "orbital make-up of the electronic states", "method": {"name": "r²SCAN, with Löwdin's projections of the states", "program": "our DFT code", "known_error": "In our tests on 61 crystals, our DFT code and VASP agreed within 0.05 eV on a centre and 1 point on a share nine times in ten, but another choice of orbitals often changes a share by 10 to 60% of itself, and typically moves a centre by 0.1 eV, or by 0.3 for an early metal's d and 0.7 for a metal's p."}, "notes": ["Our DFT code projects the states on free atoms' orbitals, made orthogonal by Löwdin's method, and our own script averages over energy, so counts and shares are approximate.", "A shell's centre is the mean energy of the middle 80% of its filled states, over all its element's atoms, and its marks are the means around their 10% and 90% points. Its count includes its share of the bonds, so a formally empty shell has one too.", "In our tests against measurement (in arXiv:1505.05245 and arXiv:2007.11150), r²SCAN put the d states of Zn and Cd 1.6 to 3.2 eV too high.", "Energies are from the Fermi level, and states are counted down to −12 eV, or −17 for Ba 5p and Zn 3d. A shell may have gaps between its marks, so its centre is a mean and needn't be a level. Weight in a distant band can pull a mark far out, and the centre too.", "Densities of states are of both spins, and are converged to about 5%, except beside narrow peaks and in dips. Those at the Fermi level are averaged over about 0.1 eV, so beside a steep edge they take in its tail.", "The rest of the states lies in shells that aren't named, such as most elements' outer s, or in no orbital, as between the atoms. Most metals' empty p shells aren't projected on, so their neighbours' counts and shares take in part of that weight.", "The empty d shell of Ba is projected on for the shares, and not for the counts.", "The d shell of Ba is wide enough to take in part of the neighbours' states, so its weight at the Fermi level can be too high.", "These states are calculated without spin–orbit coupling, which would split Au 5d and Ba 5p."], "structure": {"cell": {"a": 5.732, "b": 17.297, "c": 8.11}, "sites": [["Ba", "4k", 0, 0, 0.2449], ["Ba", "8n", 0, 0.3364, 0.2493], ["Au", "2b", 0.5, 0, 0], ["Zn", "2c", 0.5, 0, 0.5], ["Zn", "4i", 0, 0.1768, 0], ["Zn", "4j", 0, 0.1655, 0.5]], "relaxed_in": "r²SCAN", "starting_structure": "a calculated one from the Alexandria database"}, "values": {"filled_shells": {"Ba 5p": {"electrons_per_atom": 6.0, "centre_eV": -14.11, "lower_mark_eV": -14.4, "upper_mark_eV": -13.8}, "Au 5d": {"electrons_per_atom": 9.9, "centre_eV": -4.37, "lower_mark_eV": -4.5, "upper_mark_eV": -4.1}, "Zn 3d": {"electrons_per_atom": 10.0, "centre_eV": -7.21, "lower_mark_eV": -7.3, "upper_mark_eV": -7.2}}, "states_at_the_fermi_level_per_eV_per_atom": 0.81, "mean_states_per_eV_per_atom_in_ranges_from_the_fermi_level": {"−1.5 to 0 eV": 0.6, "−0.3 to 0 eV": 0.97, "0 to 0.3 eV": 0.7, "0 to 1.5 eV": 0.76}, "shares_at_the_fermi_level_percent": {"Ba 5d": 62, "Au 5d": 1, "the rest": 37}, "states_at_the_fermi_level_per_eV_per_atom_of_its_element": {"Ba 5d": 1.0, "Au 5d": 0.062, "Zn 3d": 0.006}}, "ground_state": {"method": "r²SCAN", "program": "our DFT code", "energy_above_hull_meV_per_atom": 40, "magnetic_order": "none"}, "notes_on_the_results": {"notes": ["Within 1.5 eV of the Fermi level the density of states, per eV and atom and averaged over about 0.1 eV, is highest (1.12) at −0.30 eV. It stays above half of that from −0.83 to +1.38 eV. Within 1.5 eV of the Fermi level it is lowest (0.084) at the lower end of that range."]}, "run_times": {"this_property": ["Our DFT code, r²SCAN single point with density of states, 2 runs (12 atoms, 245 k-points, 1,152-point k-mesh for the density of states): 52 to 61 s each on 16 vCPUs (AMD EPYC).", "Of these, the runs added for the analysis of the shells (methods run: r²SCAN) used 16 vCPU-minutes.", "Of these, the runs added for the analysis of the Fermi level (methods run: r²SCAN) used 14 vCPU-minutes.", "A calculation may also rest on runs that weren't added for it."]}}